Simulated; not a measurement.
{"formula": "In6S7", "space_group": "P2_1/m", "property": "core-level shift in X-ray photoemission", "of": {"line": "In 3d", "reference": "indium, in space group 139"}, "method": {"name": "r²SCAN without spin–orbit coupling, with a core electron taken out of one atom in a supercell of 78 atoms, and the valence electrons relaxed (ΔSCF). Our own script subtracts the reference crystal's result", "program": "VASP 6.6.1, with our DFT code and pydefect 0.10.1 for a charged supercell's images", "known_error": "In our tests on 31 lines of mostly covalent crystals with a gap and no oxygen or halogen, it missed the measured shifts by 0.3 eV on average, usually too high, and by about 0.9 in diamond, AlN and ZnS, while in ionic oxides most shifts were about 1 eV too high."}, "notes": ["The hole leaves the supercell charged. The screening part includes a correction of +0.17 eV for its periodic images, with the electrons' permittivity of 8.6 to 9.1 that our DFT code gives in r²SCAN.", "Counted from the valence band's top, as the known error's measurements of such crystals are too, a shift tells as much of that top as of the atom's charge. Counted from the Fermi level, as most spectra are, the line would lie higher by up to that top's real distance from the conduction band. The top is r²SCAN's, whose error differs between kinds of state, so a small shift between two crystals with unlike tops may be the functional's.", "The sites of In are numbered as the structure lists them, and a value without a site is the mean over its atoms.", "A positive shift is a higher binding energy than the reference's. The initial-state part is from the level's depth in the ground state, and the screening part is positive where the hole is screened less well than in the reference. Satellites, vibrations and surfaces are left out.", "The level's depth is from the crystal's own cell, and the screening part from two runs of the supercell with the same settings, with the hole and without. There the hole's atom is a species of its own, and the others may have softer PAW files.", "The reference was calculated at its measured structure."], "caution": "The crystal's structure or ground state is in some doubt; see the notes after the results.", "values": {"binding_energy_from_the_valence_band_top_eV": 444.61, "binding_energy_shift_eV": 0.71, "initial_state_part_eV": -0.11, "screening_part_eV": 0.82, "binding_energy_from_the_valence_band_top_by_site_eV": {"In1": 444.8, "In2": 444.49, "In3": 444.72, "In4": 444.36, "In5": 444.68, "In6": 444.65}, "binding_energy_shift_by_site_eV": {"In1": 0.9, "In2": 0.59, "In3": 0.82, "In4": 0.46, "In5": 0.78, "In6": 0.75}, "initial_state_part_by_site_eV": {"In1": 0.09, "In2": -0.12, "In3": 0.05, "In4": -0.66, "In5": -0.02, "In6": 0.02}, "screening_part_by_site_eV": {"In1": 0.81, "In2": 0.71, "In3": 0.77, "In4": 1.12, "In5": 0.8, "In6": 0.73}, "counted_from": "the valence band's top", "reference_counted_from": "the Fermi level"}, "structure": {"cell": {"a": 9.168, "b": 3.906, "c": 17.39, "beta": 101.98}, "sites": [["In", "2e", 0.0239, 0.25, 0.1035], ["In", "2e", 0.0711, 0.25, 0.6238], ["In", "2e", 0.327, 0.25, 0.9689], ["In", "2e", 0.4719, 0.25, 0.7768], ["In", "2e", 0.6442, 0.25, 0.4531], ["In", "2e", 0.8172, 0.25, 0.6875], ["S", "2e", 0.1163, 0.25, 0.8485], ["S", "2e", 0.1671, 0.25, 0.4971], ["S", "2e", 0.2381, 0.25, 0.2286], ["S", "2e", 0.537, 0.25, 0.0894], ["S", "2e", 0.5583, 0.25, 0.5898], ["S", "2e", 0.7511, 0.25, 0.324], ["S", "2e", 0.8313, 0.25, 0.9675]], "relaxed_in": "r²SCAN", "starting_structure": "a measured one from the Crystallography Open Database"}, "ground_state": {"method": "r²SCAN", "program": "our DFT code", "energy_above_hull_meV_per_atom": 23, "magnetic_order": "none"}, "notes_on_the_results": {"notes": ["The remaining notes are on the crystal's structure and ground state.", "In r²SCAN, a gap as narrow as this crystal's is often half the real one, or less."]}, "run_times": {"this_property": ["Our DFT code, r²SCAN DFPT permittivity and Born charges with their ground state (26 atoms, 60 k-points, further k-points of its own for the field's response): 3.7 min on 16 vCPUs (AMD EPYC).", "pydefect, image-charge correction: 3 s on 4 vCPUs (AMD EPYC).", "Its runs, timed or not, include those on its reference."]}}